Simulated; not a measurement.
{"series": "Zr through openings in monolayer 1H-NbS₂", "what_changes": "the opening", "about": "These values are gathered from the members' own records, and the series may have further members that aren't given here. A pair of members is compared in the methods that have both. The methods disagree on it if two put it in opposite orders, each by more than any stated margin, and it's otherwise too close to tell if one is within that margin. Signs are counted likewise. A percentage is null where the mean size is within the margin. Agreement between methods doesn't show that they're right.", "quantities": [{"quantity": "the barrier for one neutral atom to pass through, from where it lands on the upper face (0 where it falls into the opening; a low one can hide a deep trap, as it leaves out the energy to get away), in eV", "methods_and_checks": ["Plane-wave PAW DFT in our DFT code, on a neutral, free-standing sheet. r²SCAN+rVV10 (in TaS₂ and NbS₂, rev-vdW-DF2) relaxed the minima and paths, which the learned potential PET-MAD-S 1.6 proposed, and the other functionals are single points at its structures. The barriers are unchecked, as we found no measured one for a metal's passage through a known opening. Against related measurements, mostly on supported sheets or bulk crystals, r²SCAN+rVV10 missed two of our marks. Taking a top under the free atom's energy plus 0.3 eV as passable, it gave 4 of 5 reported outcomes (3 of them inferred with DFT's help), but not the only one that was blocked, Au at bilayer silica. For K on graphene it gave a binding 46% (0.46 eV) stronger, and a height just over 7% lower, than those on graphite, against marks of 25% and 7%. It met our marks on 6 bond lengths in graphene's holes (1.2% off on average; 4 are EXAFS fits of N-doped carbon powders) and on adatoms' sites and magnetism (5 of 6 right, but not Co's site). The search can miss a lower path or minimum. A second one, with other random starts and twice the effort, moved 5 of 58 random cases' barriers by over 0.1 eV: one down by 0.4 eV (53%), and four up by 8 to 14%. Another learned potential led DFT to a barrier over 0.1 eV lower in 2 of 27 (by 4 to 5%), and to such a deeper minimum in 1 of 28 (by 7% of its binding). Cells about twice as large moved 10 barriers by 0.05 eV on average (1.5% of their mean, but 45% of the smallest), and their binding energies by up to 7%, though the cases that depend most on the k-mesh weren't among them. In 4 cases VASP, on the same structures, differed by up to 0.02 eV in the barrier (at most 8%) and up to 0.13 eV in the binding energy (29% of that one)."], "members": [{"member": "no defect", "rev-vdW-DF2": 3.34, "r²SCAN+rVV10": 3.64, "RPBE": 3.38}, {"member": "one S vacancy in the upper face", "RPBE": 1.53}, {"member": "two S vacancies, one in each face and as close as they can be", "rev-vdW-DF2": 1.79, "r²SCAN+rVV10": 1.9, "RPBE": 1.92}]}, {"quantity": "the atom's binding energy in the deepest minimum that was found at the opening with the sheet's atoms in their places, from the free atom (positive where it binds), in eV", "methods_and_checks": ["Plane-wave PAW DFT in our DFT code, on a neutral, free-standing sheet. r²SCAN+rVV10 (in TaS₂ and NbS₂, rev-vdW-DF2) relaxed the minima and paths, which the learned potential PET-MAD-S 1.6 proposed, and the other functionals are single points at its structures. The barriers are unchecked, as we found no measured one for a metal's passage through a known opening. Against related measurements, mostly on supported sheets or bulk crystals, r²SCAN+rVV10 missed two of our marks. Taking a top under the free atom's energy plus 0.3 eV as passable, it gave 4 of 5 reported outcomes (3 of them inferred with DFT's help), but not the only one that was blocked, Au at bilayer silica. For K on graphene it gave a binding 46% (0.46 eV) stronger, and a height just over 7% lower, than those on graphite, against marks of 25% and 7%. It met our marks on 6 bond lengths in graphene's holes (1.2% off on average; 4 are EXAFS fits of N-doped carbon powders) and on adatoms' sites and magnetism (5 of 6 right, but not Co's site). The search can miss a lower path or minimum. A second one, with other random starts and twice the effort, moved 5 of 58 random cases' barriers by over 0.1 eV: one down by 0.4 eV (53%), and four up by 8 to 14%. Another learned potential led DFT to a barrier over 0.1 eV lower in 2 of 27 (by 4 to 5%), and to such a deeper minimum in 1 of 28 (by 7% of its binding). Cells about twice as large moved 10 barriers by 0.05 eV on average (1.5% of their mean, but 45% of the smallest), and their binding energies by up to 7%, though the cases that depend most on the k-mesh weren't among them. In 4 cases VASP, on the same structures, differed by up to 0.02 eV in the barrier (at most 8%) and up to 0.13 eV in the binding energy (29% of that one)."], "members": [{"member": "no defect", "rev-vdW-DF2": 8.02, "r²SCAN+rVV10": 7.28, "RPBE": 7.11}, {"member": "one S vacancy in the upper face", "rev-vdW-DF2": 7.35, "r²SCAN+rVV10": 7.06, "RPBE": 6.59}, {"member": "two S vacancies, one in each face and as close as they can be", "note": "In rev-vdW-DF2 a minimum with an atom of the sheet out of its place lies 0.61 eV deeper.", "rev-vdW-DF2": 7.47, "r²SCAN+rVV10": 7.09, "RPBE": 6.62}], "agreement": {"margin": 0.1, "all methods": {"on_each_member's_sign": {"agree": 3, "disagree": 0}, "on_each_pair's_order": {"agree": 2, "disagree": 0, "too_close_to_tell": 1}}, "r²SCAN+rVV10 against rev-vdW-DF2": {"on_each_member's_sign": {"agree": 3, "disagree": 0}, "on_each_pair's_order": {"agree": 2, "disagree": 0, "too_close_to_tell": 1}, "mean_difference": -0.47, "mean_absolute_difference_as_percent_of_the_mean_size": 6.2, "mean_absolute_difference_in_changes_between_members_as_percent_of_their_mean_size": 67.2}, "RPBE against rev-vdW-DF2": {"on_each_member's_sign": {"agree": 3, "disagree": 0}, "on_each_pair's_order": {"agree": 2, "disagree": 0, "too_close_to_tell": 1}, "mean_difference": -0.84, "mean_absolute_difference_as_percent_of_the_mean_size": 11.0, "mean_absolute_difference_in_changes_between_members_as_percent_of_their_mean_size": 22.4}}}]}